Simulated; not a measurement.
{"formula": "Ca3Pd2Pt", "space_group": "P4/mmm", "property": "optical response and colour of a metal", "method": {"name": "r²SCAN", "program": "dft", "known_error": "In our tests on 21 metals, its reflectance near 633 nm missed the measured one by 4 percentage points in the median, but by 19 to 28 in copper, TiN and AuAl₂, and in an earlier test by 38 in VN."}, "notes": ["The spectrum is that of independent particles, without local fields or spin–orbit coupling. The free electrons' damping isn't calculated, but taken as 0.1 eV. The transitions between bands are smeared by 0.1 eV, and their lifetimes, which would smooth peaks and dips, are left out.", "A reflectance is a flat surface's at normal incidence, and the colour is that of its mirror reflection in daylight. They and ε are means over polarisations. The film is free-standing and has that mean ε, and the sunlight is AM1.5G. The sphere is far smaller than the wavelength, and a value for a range is a mean over photon energy.", "The lowest plasmon is taken as the first energy at which ε₁ rises through zero with an ε₂ under 2, or under 5 if that zero is sharp. The strongest peak of energy loss can lie far higher. Over 8 eV ε₁ often grazes zero, so the plasmon can be many eV wide, and another zero could have counted. Its energy hasn't been tested against measurement."], "caution": "The crystal's structure or ground state is in some doubt; see the notes after the results.", "values": {"unscreened_plasma_energy_of_free_electrons_eV": 4.02, "least_unscreened_plasma_energy_over_polarisations_eV": 3.79, "polarisation_of_plasmon_and_onset": "along c", "lowest_plasmon_eV": 9.99, "interband_onset_eV": null, "reflectance_percent": {"450 nm": 50, "550 nm": 68, "633 nm": 75, "650 nm": 75}, "permittivity_at_633_nm": {"ε1": -14, "ε2": 9.9}, "interband_ε2": {"0.5 eV": 49, "0.75 eV": 43, "1 eV": 59, "1.25 eV": 40, "1.5 eV": 22, "2 eV": 8.9, "3 eV": 5.2, "5 eV": 3.5}, "plasmonic_quality_−ε1/ε2_at_633_nm": 1.4, "colour_CIELAB": {"L*": 86, "a*": 1, "b*": 15, "C*": 15}, "sunlight_absorbed_by_an_opaque_piece_percent": 32, "daylight_through_a_10_nm_film_percent": 44, "width_of_hyperbolic_range_eV": 0.0, "absorption_of_a_small_sphere_in_water_um2_per_um3": {"400 to 700 nm": 35, "700 to 1350 nm": 3.6}, "mean_interband_ε2_from_800_to_2500_nm": 42}, "structure": {"cell": {"a": 3.491, "c": 10.478}, "sites": [["Ca", "1a", 0, 0, 0], ["Ca", "2g", 0, 0, 0.3382], ["Pd", "2h", 0.5, 0.5, 0.1673], ["Pt", "1d", 0.5, 0.5, 0.5]], "relaxed_in": "r²SCAN", "starting_structure": "a calculated one from the Alexandria database"}, "ground_state": {"method": "r²SCAN", "program": "dft", "energy_above_hull_meV_per_atom": 26, "magnetic_order": "none"}, "notes_on_the_results": {"notes": ["The free electrons' plasma energy is 4.02 eV (3.8 across c and 4.4 along c). The plasmon is given for light polarised along c, where the crystal conducts best. That polarisation's ε₁ first rises through zero at 0.72 eV, but with an ε₂ of 47 that is too damped to count as a plasmon. The lowest zero that is sharp, or has little loss, is the plasmon at 9.99 eV.", "Up to 8 eV, the mean ε₂ of the transitions between bands has local peaks of 59 at 1.0 eV and 6.0 at 6.0 eV. For light polarised along c, the ε₂ of the transitions between bands is already over 1 at 0.3 eV, the lowest energy that is looked at, so no onset is given. A clear window, in which it stays under 1 just above the plasmon, is looked for only where the plasmon lies under 5 eV.", "Between 0.5 and 5 eV, a small sphere of it in water absorbs with its most prominent peak at 3.27 eV, where its cross-section for each volume is 76 μm² per μm³ and ε is −2.1 + 4.1i. The sphere's plasmon needs ε₁ near −3.5 and a small ε₂.", "From 6.12 eV to 6.30 eV, ε₁ is negative for one polarisation and positive for another. But to count as hyperbolic it has to be larger in size than ε₂ in both, and no such range is 0.05 eV wide. Within that stretch it comes nearest at 6.22 eV, where ε is 0.29 + 5.9i across c and −0.29 + 5.8i along c.", "The remaining notes are on the crystal's structure and ground state.", "Another structure of this formula, one from Alexandria in space group Cmmm, lies 5 meV per atom below the crystal."]}, "run_times": {"this_property": ["r²SCAN single point with independent-particle optics (6 atoms, 486 k-points, 110 bands, k·p interpolation between the k-points): 58 s on 4 vCPUs (AMD EPYC)."]}}